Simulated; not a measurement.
{"formula": "MnFeF4", "space_group": "P2_1/c", "property": "magnetic ground state among collinear orders", "method": {"name": "r²SCAN+U (U = 1.7 eV on Mn and 2.5 eV on Fe)", "program": "dft", "known_error": "On oxides and halides with a U in our tests, it told rightly whether a magnet has a net moment or is an antiferromagnet in 158 of 184, missed measured ordered moments by 0.3 μB on average, and gave an order to 10 of 11 that really have none. Its competing phases and elements may have used any of our builds. Put on one zero, their energies agreed within 0.13 meV per atom in nine of ten, but about one magnetic run in fifty ended in another state."}, "notes": ["The moments are spins alone, and a site's is that within a sphere whose radius is about 0.4 of its atom's shortest bond.", "In our tests on five chlorides and bromides, the gap in r²SCAN with a U was up to 1.5 eV too narrow. We have tested no fluoride, whose gap may be several eV too narrow."], "caution": "Some of these results are doubtful; see the notes after them.", "values": {"magnetic_order": "antiferromagnetic", "kind_of_order_is_decided_in_this_method": true, "net_moment_μB_per_formula_unit": 0.0, "site_moments_μB": {"Mn": [4.24, -4.24], "Fe": [3.46, -3.46]}, "list_of_orders": [{"order": "the ground state's order (spins opposed in none of the Fe–Mn pairs at 3.32 Å, all at 3.78 Å and all of the Fe–Fe pairs at 3.78 Å)", "energy_meV_per_magnetic_atom": -20}, {"order": "spins opposed in half of the Fe–Mn pairs at 3.32 Å, all at 3.78 Å and half of the Fe–Fe pairs at 3.78 Å", "energy_meV_per_magnetic_atom": -15.1}, {"order": "spins opposed in half of the Fe–Mn pairs at 3.32 Å, half at 3.78 Å and all of the Fe–Fe pairs at 3.78 Å", "energy_meV_per_magnetic_atom": -14.7}, {"order": "Fe opposed to Mn (spins opposed in all of the Fe–Mn pairs at 3.32 Å, all at 3.78 Å and none of the Fe–Fe pairs at 3.78 Å)", "energy_meV_per_magnetic_atom": -9.6}, {"order": "parallel spins", "energy_meV_per_magnetic_atom": 0}]}, "structure": {"cell": {"a": 5.828, "b": 4.805, "c": 5.832, "beta": 110.69}, "sites": [["Mn", "2a", 0, 0, 0], ["Fe", "2d", 0.5, 0, 0.5], ["F", "4e", 0.1529, 0.1883, 0.3489], ["F", "4e", 0.3533, 0.7039, 0.6501]], "relaxed_in": "r²SCAN+U (U = 1.7 eV on Mn and 2.5 eV on Fe)", "starting_structure": "a guess, made by putting other elements into another crystal's structure, and relaxing or resizing it with learned potentials"}, "ground_state": {"method": "r²SCAN+U", "program": "dft", "energy_above_hull_meV_per_atom": 2}, "notes_on_the_results": {"notes": ["By their coarse meshes of k-points, the list's energies can be several meV off.", "Spins are parallel out to 3.32 Å, and opposed in all of the Fe–Mn pairs at 3.78 Å and in all of the Fe–Fe pairs at 3.78 Å. The spins form alternating (010) layers, 2.4 Å apart.", "This is the lowest state found from 20 collinear starts. The list's distances and energies, per Mn or Fe atom, are from rougher runs with fewer k-points, on the structure relaxed from parallel spins. With the full k-points, and relaxed only where that promised a gain, this state lies 20 meV per Mn or Fe atom below parallel spins. Relaxing this order promised next to no gain, so its structure is the one to which the parallel start relaxed. The list leaves out further states, from −11.2 up.", "The electrons with a U may settle in several states, and this is the lowest that a search found in this cell."]}}